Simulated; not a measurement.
{"series": "A radical breaks one of a surface atom's bonds (the etchant: H; the surface: Si₀.₅Ge₀.₅(100)-(2×1), with one F on each dimer atom; the site: 5; the atom's end groups: F₂; the atom's bonds to the solid: 2; the atom that the radical attacks: the reacting one; the earlier steps: 1 × F₂; the kind of bond: one to the solid)", "what_changes": "the bond", "about": "These values are gathered from the members' own records, and the series may have further members that aren't given here. A pair of members is compared in the methods that have both. The methods disagree on it if two put it in opposite orders, each by more than any stated margin, and it's otherwise too close to tell if one is within that margin. Signs are counted likewise. A percentage is null where the mean size is within the margin. Agreement between methods doesn't show that they're right.", "quantities": [{"quantity": "the reaction energy, in eV", "methods_and_checks": [{"for": ["to *Ge (a back bond)"], "about": "Plane-wave PAW DFT on slabs in VASP 6.6.1, with no zero-point terms. A learned potential proposed the structures, r²SCAN+rVV10 converged them, and any other method is a single point on those. For five abstractions of H from silanes and germane by H or Br atoms in the gas, whose measured activation energies are 0.03 to 0.22 eV, r²SCAN+rVV10 and HSE06-D3(BJ) gave no barrier, and CCSD(T) on r²SCAN+rVV10's paths was 67% too low, so all missed our mark. The highest step of one atom's removal didn't predict the measured activation energies of eight whole etches of Si and SiO₂, and missed our mark. Three of those, all by halogens or their atoms, had a stage for which no path to a stable product was found, and the other five were off by 0.8 eV on average (about 80%). These checks, and any counts of repeated searches, are from calculations in our DFT code, another code. The quickest 26 of 28 steps that were searched afresh in both codes had the same sort of outcome, though in one a search found only a part of the path. Their r²SCAN+rVV10 barriers and other energies differed by a mean 0.018 eV (under 2%), and by at most 0.05 eV but for two reaction energies (0.13 and 0.28 eV), whose searches probably found different products. The other 2 weren't compared. RPBE has no dispersion term, so can put a state that dispersion binds, as it does a large adsorbed molecule, far too high. The methods' agreement is therefore also counted without it. A value “on a cluster” is a hybrid's on the slab, corrected to the named method on a cluster that is cut from it, and so isn't independent of that hybrid's."}, {"for": ["to *Si (a back bond)"], "about": "Plane-wave PAW DFT on slabs in VASP 6.6.1, with no zero-point terms. A learned potential proposed the structures, r²SCAN+rVV10 converged them, and any other method is a single point on those. For five abstractions of H from silanes and germane by H or Br atoms in the gas, whose measured activation energies are 0.03 to 0.22 eV, r²SCAN+rVV10 and HSE06-D3(BJ) gave no barrier, and CCSD(T) on r²SCAN+rVV10's paths was 67% too low, so all missed our mark. The highest step of one atom's removal didn't predict the measured activation energies of eight whole etches of Si and SiO₂, and missed our mark. Three of those, all by halogens or their atoms, had a stage for which no path to a stable product was found, and the other five were off by 0.8 eV on average (about 80%). These checks, and any counts of repeated searches, are from calculations in our DFT code, another code. The quickest 26 of 28 steps that were searched afresh in both codes had the same sort of outcome, though in one a search found only a part of the path. Their r²SCAN+rVV10 barriers and other energies differed by a mean 0.018 eV (under 2%), and by at most 0.05 eV but for two reaction energies (0.13 and 0.28 eV), whose searches probably found different products. The other 2 weren't compared. RPBE has no dispersion term, so can put a state that dispersion binds, as it does a large adsorbed molecule, far too high. The methods' agreement is therefore also counted without it."}], "members": [{"member": "to *Ge (a back bond)", "note": "Its own record lists a doubt. It's to the lowest product found. The path's own is -1.07 eV in r²SCAN+rVV10.", "r²SCAN+rVV10": -1.34, "HSE06-D3(BJ)": -1.2, "rev-vdW-DF2": -1.44, "RPBE": -1.21}, {"member": "to *Si (a back bond)", "note": "Its own record lists a doubt. It's to the lowest product found. The first search's own product lies 0.24 eV lower in r²SCAN+rVV10, but is clearly another equation's.", "r²SCAN+rVV10": -1.29, "HSE06-D3(BJ)": -1.19, "rev-vdW-DF2": -1.41, "RPBE": -1.22}], "agreement": {"margin": 0.03, "all methods but RPBE": {"on_each_member's_sign": {"agree": 2, "disagree": 0}, "on_each_pair's_order": {"agree": 0, "disagree": 0, "too_close_to_tell": 1}}, "all methods": {"on_each_member's_sign": {"agree": 2, "disagree": 0}, "on_each_pair's_order": {"agree": 0, "disagree": 0, "too_close_to_tell": 1}}, "HSE06-D3(BJ) against r²SCAN+rVV10": {"on_each_member's_sign": {"agree": 2, "disagree": 0}, "on_each_pair's_order": {"agree": 0, "disagree": 0, "too_close_to_tell": 1}, "mean_difference": 0.12, "mean_absolute_difference_as_percent_of_the_mean_size": 9.1, "mean_absolute_difference_in_changes_between_members_as_percent_of_their_mean_size": 80.0}, "rev-vdW-DF2 against r²SCAN+rVV10": {"on_each_member's_sign": {"agree": 2, "disagree": 0}, "on_each_pair's_order": {"agree": 0, "disagree": 0, "too_close_to_tell": 1}, "mean_difference": -0.11, "mean_absolute_difference_as_percent_of_the_mean_size": 8.4, "mean_absolute_difference_in_changes_between_members_as_percent_of_their_mean_size": 40.0}, "RPBE against r²SCAN+rVV10": {"on_each_member's_sign": {"agree": 2, "disagree": 0}, "on_each_pair's_order": {"agree": 0, "disagree": 0, "too_close_to_tell": 1}, "mean_difference": 0.1, "mean_absolute_difference_as_percent_of_the_mean_size": 7.6, "mean_absolute_difference_in_changes_between_members_as_percent_of_their_mean_size": 120.0}}}]}